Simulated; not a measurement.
{"formula": "BaY3Ru", "space_group": "Pmma", "property": "orbital make-up of the electronic states", "method": {"name": "r²SCAN, with Löwdin's projections of the states", "program": "our DFT code", "known_error": "In our tests on 61 crystals, our DFT code and VASP agreed within 0.05 eV on a centre and 1 point on a share nine times in ten, but another choice of orbitals often changes a share by 10 to 60% of itself, and typically moves a centre by 0.1 eV, or by 0.3 for an early metal's d and 0.7 for a metal's p."}, "notes": ["Our DFT code projects the states on free atoms' orbitals, made orthogonal by Löwdin's method, and our own script averages over energy, so counts and shares are approximate.", "A shell's centre is the mean energy of the middle 80% of its filled states, over all its element's atoms, and its marks are the means around their 10% and 90% points. Its count includes its share of the bonds, so a formally empty shell has one too.", "Energies are from the Fermi level, and states are counted down to −12 eV, or −17 for Ba 5p and Y 4d. A shell may have gaps between its marks, so its centre is a mean and needn't be a level. Weight in a distant band can pull a mark far out, and the centre too.", "Densities of states are of both spins, and are converged to about 5%, except beside narrow peaks and in dips. Those at the Fermi level are averaged over about 0.1 eV, so beside a steep edge they take in its tail.", "The rest of the states lies in shells that aren't named, such as most elements' outer s, or in no orbital, as between the atoms. Most metals' empty p shells aren't projected on, so their neighbours' counts and shares take in part of that weight.", "The empty d shell of Ba is projected on for the shares, and not for the counts.", "The d shells of Ba and Y are wide enough to take in part of the neighbours' states, so their weight in the filled states and at the Fermi level can be too high.", "These states are calculated without spin–orbit coupling, which would split Ba 5p.", "The remaining notes are on the crystal's structure and ground state.", "r²SCAN can give a metal moments that are too large, or that the real one lacks, and can choose the wrong order."], "caution": "The crystal's structure or ground state is in some doubt; see the notes after the results.", "structure": {"cell": {"a": 6.264, "b": 7.982, "c": 6.767}, "sites": [["Ba", "2e", 0.25, 0, 0.311], ["Y", "2f", 0.25, 0.5, 0.3371], ["Y", "4k", 0.25, 0.265, 0.826], ["Ru", "2b", 0, 0.5, 0]], "relaxed_in": "r²SCAN", "starting_structure": "a calculated one from the Open Quantum Materials Database"}, "values": {"filled_shells": {"Ba 5p": {"electrons_per_atom": 5.9, "centre_eV": -14.14, "lower_mark_eV": -14.4, "upper_mark_eV": -14.0}, "Y 4d": {"electrons_per_atom": 2.0, "centre_eV": -1.47, "lower_mark_eV": -2.9, "upper_mark_eV": -0.3}, "Ru 4d": {"electrons_per_atom": 7.5, "centre_eV": -2.31, "lower_mark_eV": -3.1, "upper_mark_eV": -1.5}}, "states_at_the_fermi_level_per_eV_per_atom": 0.76, "mean_states_per_eV_per_atom_in_ranges_from_the_fermi_level": {"−1.5 to 0 eV": 0.83, "−0.3 to 0 eV": 0.78, "0 to 0.3 eV": 0.69, "0 to 1.5 eV": 1.1}, "shares_at_the_fermi_level_percent": {"Y 4d": 55, "Ba 5d": 22, "Ru 4d": 6, "the rest": 17}, "states_at_the_fermi_level_per_eV_per_atom_of_its_element": {"Ba 5d": 0.85, "Y 4d": 0.69, "Ru 4d": 0.22}}, "ground_state": {"method": "r²SCAN", "program": "our DFT code", "energy_above_hull_meV_per_atom": 54, "magnetic_order": "ferromagnetic", "kind_of_order_is_decided_in_this_method": false}, "notes_on_the_results": {"notes": ["Within 1.5 eV of the Fermi level the density of states, per eV and atom and averaged over about 0.1 eV, is highest (1.49) at the upper end of that range. Within 1.5 eV of the Fermi level it is lowest (0.65) at +0.15 eV.", "The remaining notes are on the crystal's structure and ground state.", "The magnetic order is undecided, since a rougher run with opposed spins, which are slight within the atomic spheres, ended near or below parallel spins and wasn't followed up."]}, "run_times": {"this_property": ["Our DFT code, r²SCAN single point with density of states, 4 runs (10 atoms, 180 k-points, 990-point k-mesh for the density of states, spin-polarised): 1.7 to 2.0 min each on 16 vCPUs, summing to 7.2 min.", "Of these, the runs added for the analysis of the shells (methods run: r²SCAN) used 57 vCPU-minutes.", "Of these, the runs added for the analysis of the Fermi level (methods run: r²SCAN) used 59 vCPU-minutes.", "A calculation may also rest on runs that weren't added for it."]}}